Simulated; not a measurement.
{"formula": "Y2Cu3AuGa4", "space_group": "P-4m2", "property": "orbital make-up of the electronic states", "method": {"name": "r²SCAN, with Löwdin's projections of the states", "program": "our DFT code", "known_error": "In our tests on 61 crystals, our DFT code and VASP agreed within 0.05 eV on a centre and 1 point on a share nine times in ten, but another choice of orbitals often changes a share by 10 to 60% of itself, and typically moves a centre by 0.1 eV, or by 0.3 for an early metal's d and 0.7 for a metal's p."}, "notes": ["Our DFT code projects the states on free atoms' orbitals, made orthogonal by Löwdin's method, and our own script averages over energy, so counts and shares are approximate.", "A shell's centre is the mean energy of the middle 80% of its filled states, over all its element's atoms, and its marks are the means around their 10% and 90% points. Its count includes its share of the bonds, so a formally empty shell has one too.", "Energies are from the Fermi level, and states are counted down to −12 eV, or −17 for Y 4d, Ga 4s and Ga 4p. A shell may have gaps between its marks, so its centre is a mean and needn't be a level. Weight in a distant band can pull a mark far out, and the centre too.", "Densities of states are of both spins, and are converged to about 5%, except beside narrow peaks and in dips. Those at the Fermi level are averaged over about 0.1 eV, so beside a steep edge they take in its tail.", "The rest of the states lies in shells that aren't named, such as most elements' outer s, or in no orbital, as between the atoms. Most metals' empty p shells aren't projected on, so their neighbours' counts and shares take in part of that weight.", "The d shell of Y is wide enough to take in part of the neighbours' states, so its weight in the filled states and at the Fermi level can be too high.", "These states are calculated without spin–orbit coupling, which would split Au 5d."], "values": {"filled_shells": {"Y 4d": {"electrons_per_atom": 2.1, "centre_eV": -2.33, "lower_mark_eV": -6.9, "upper_mark_eV": -0.3}, "Cu 3d": {"electrons_per_atom": 9.7, "centre_eV": -3.42, "lower_mark_eV": -4.3, "upper_mark_eV": -2.5}, "Au 5d": {"electrons_per_atom": 9.5, "centre_eV": -5.33, "lower_mark_eV": -6.5, "upper_mark_eV": -3.5}, "Ga 4s": {"electrons_per_atom": 1.2, "centre_eV": -6.76, "lower_mark_eV": -9.3, "upper_mark_eV": -2.0}, "Ga 4p": {"electrons_per_atom": 2.5, "centre_eV": -2.97, "lower_mark_eV": -6.9, "upper_mark_eV": -0.5}}, "states_at_the_fermi_level_per_eV_per_atom": 0.43, "mean_states_per_eV_per_atom_in_ranges_from_the_fermi_level": {"−1.5 to 0 eV": 0.51, "−0.3 to 0 eV": 0.44, "0 to 0.3 eV": 0.41, "0 to 1.5 eV": 0.32}, "shares_at_the_fermi_level_percent": {"Y 4d": 38, "Ga 4p": 38, "Cu 3d": 9, "Ga 4s": 4, "Au 5d": 3, "the rest": 8}, "states_at_the_fermi_level_per_eV_per_atom_of_its_element": {"Y 4d": 0.81, "Cu 3d": 0.13, "Au 5d": 0.13, "Ga 4s": 0.046, "Ga 4p": 0.41}}, "structure": {"cell": {"a": 4.13, "c": 10.207}, "sites": [["Y", "2g", 0, 0.5, 0.2552], ["Cu", "1a", 0, 0, 0], ["Cu", "2g", 0, 0.5, 0.6279], ["Au", "1b", 0.5, 0.5, 0], ["Ga", "1c", 0.5, 0.5, 0.5], ["Ga", "1d", 0, 0, 0.5], ["Ga", "2g", 0, 0.5, 0.8575]], "relaxed_in": "r²SCAN", "starting_structure": "a calculated one from the Alexandria database"}, "ground_state": {"method": "r²SCAN", "program": "our DFT code", "energy_above_hull_meV_per_atom": 30, "magnetic_order": "none"}, "notes_on_the_results": {"notes": ["Within 1.5 eV of the Fermi level the density of states, per eV and atom and averaged over about 0.1 eV, is highest (0.58) at −1.25 eV. Within 1.5 eV of the Fermi level it is lowest (0.22) at +1.35 eV."]}, "run_times": {"this_property": ["Our DFT code, r²SCAN single point with density of states (10 atoms, 324 k-points, 1,792-point k-mesh for the density of states): 38 s on 16 vCPUs (AMD EPYC)."]}}